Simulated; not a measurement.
{"material": "amorphous Ta₀.₈Y₀.₂O₂.₃ on GaN", "family": "amorphous insulators on GaN and silicon carbide", "design": {"channel": "GaN", "host": "Ta", "guest": "Y", "share": 0.2, "nitrogen": 0}, "what": "one cell of amorphous Ta₀.₈Y₀.₂O₂.₃", "formula": "Ta24Y6O69", "method": "Quenched from the melt with the learned potential PET-MAD, which also gave the vibrations, and relaxed with its cell in r²SCAN (our DFT code). The gap with vibrations is from one snapshot, so its difference from the gap at rest is noisy. A gap is at Γ. It passes over one filled level for every 20 anions, and up to as many empty ones that are spread over fewer than ten atoms. The optical permittivity is from r²SCAN in VASP.", "check_against_measurements": {"summary": "Barriers for holes were compared with 18 photoemission values from three groups, mostly of simple oxides on GaN. A change of insulator within one group's values was 0.63 eV off, against 1.03 eV for predicting no change, but among the metal oxides alone it was hardly better than predicting no change. Barriers for electrons failed the same check (1.6 eV off, no better than no change), and oxynitrides, the interface's own dipole and the other properties are unchecked.", "properties": {"barrier for holes": {"bar": "missed, with an error in a change of 0.63 eV, where 0.5 was allowed and predicting no change gives 1.03", "least_change_taken_as_resolved": "0.65 eV"}}, "failed": {"barrier for electrons": "an error in a change of 1.63 eV, against a bar of 0.50 and 1.60 for predicting no change"}}, "known_limit": "Against 12 measured cases on GaN and SiC, ten of this method's conduction edges were within about 0.8 eV, as often high as low. MgO's was about 3 eV too low, and that of an oxide of Al and Ti 1.5 eV too high. So a change in the barrier for electrons between insulators was no better than predicting none.", "caveats": ["By our own rule, a cell is partly crystallised if its cations' strongest Bragg peak is over half a perfect crystal's. Glassy ones have 0.15 to 0.4 of it, and some lie between.", "The hybrid's gaps of these glasses can miss those of real films by about 2 eV either way. Silica's is 9.9 eV against a measured 8.9 (Afanas'ev and Stesmans, 2000), and MgO's barriers on GaN are 2.3 eV for holes and 0.1 for electrons, against a measured 1.2 and 2.8 (Supardan and colleagues, 2019)."], "quench_ps": 13.8, "partly_crystallised": false, "density_g_cm3": 6.953, "optical_permittivity_zz": 3.917, "gap_ev": {"r2scan": 4.115, "hse06": 5.065, "dielectric_dependent_pbe0": 5.881, "dielectric_dependent_pbe0_with_vibrations": 5.68}, "cations": {"Ta": {"anions_around": 5.667, "median_bond_angstrom": 1.958}, "Y": {"anions_around": 7.5, "median_bond_angstrom": 2.351}}, "largest_force_left_ev_angstrom": 0.037, "structure_from_learned_potential": {"lattice_angstrom": [[11.317, 0.0, 0.0], [0.0, 11.317, 0.0], [0.0, 0.0, 11.317]], "sites_fractional": [["O", 0.5333, 0.1905, 0.3498], ["Ta", 0.4773, 0.5229, 0.1497], ["Ta", 0.734, 0.4365, 0.362], ["Ta", 0.1175, 0.6097, 0.5843], ["O", 0.7786, 0.8445, 0.3548], ["O", 0.7845, 0.5902, 0.3411], ["O", 0.6157, 0.7862, 0.5668], ["Ta", 0.9357, 0.7362, 0.8077], ["Ta", 0.8135, 0.9491, 0.0075], ["O", 0.9984, 0.8994, 0.3208], ["O", 0.5338, 0.5674, 0.9786], ["O", 0.1888, 0.9458, 0.6111], ["Ta", 0.5304, 0.2346, 0.1842], ["Y", 0.2484, 0.8405, 0.8207], ["O", 0.1944, 0.7556, 0.9974], ["O", 0.5702, 0.6635, 0.1743], ["O", 0.0689, 0.674, 0.1735], ["O", 0.6003, 0.6282, 0.7165], ["Ta", 0.5372, 0.9726, 0.8637], ["O", 0.3654, 0.3248, 0.4818], ["Y", 0.5858, 0.7899, 0.3627], ["Ta", 0.842, 0.4812, 0.9243], ["O", 0.8443, 0.3597, 0.264], ["O", 0.4125, 0.8579, 0.4824], ["O", 0.1353, 0.45, 0.1108], ["O", 0.3213, 0.0549, 0.4035], ["O", 0.2567, 0.2431, 0.0288], ["O", 0.4562, 0.1097, 0.1098], ["O", 0.2059, 0.0403, 0.8583], ["Ta", 0.6598, 0.6882, 0.0111], ["O", 0.861, 0.1104, 0.0263], ["O", 0.3846, 0.6796, 0.8098], ["Y", 0.4029, 0.2577, 0.6962], ["O", 0.0575, 0.8374, 0.8123], ["O", 0.0935, 0.1443, 0.441], ["O", 0.593, 0.7951, 0.8841], ["O", 0.8408, 0.7703, 0.6677], ["Ta", 0.3579, 0.9822, 0.5695], ["O", 0.4615, 0.4971, 0.5897], ["O", 0.2464, 0.017, 0.1055], ["O", 0.7328, 0.2831, 0.449], ["O", 0.6838, 0.215, 0.1474], ["Ta", 0.1332, 0.6043, 0.0308], ["O", 0.336, 0.5703, 0.0642], ["O", 0.0352, 0.2223, 0.1553], ["O", 0.4815, 0.0992, 0.5822], ["Ta", 0.0824, 0.0731, 0.5884], ["O", 0.3944, 0.9294, 0.9483], ["O", 0.8547, 0.1018, 0.2732], ["Ta", 0.616, 0.4622, 0.6732], ["O", 0.8348, 0.8841, 0.8605], ["O", 0.2747, 0.8664, 0.2673], ["Y", 0.9286, 0.7099, 0.3099], ["O", 0.7234, 0.8212, 0.0869], ["O", 0.9806, 0.4045, 0.8488], ["O", 0.2387, 0.2993, 0.7964], ["O", 0.6388, 0.9499, 0.7306], ["O", 0.9819, 0.6142, 0.9462], ["O", 0.5901, 0.4275, 0.2783], ["Ta", 0.3618, 0.9984, 0.2443], ["O", 0.9423, 0.9991, 0.5412], ["O", 0.1636, 0.338, 0.337], ["O", 0.7316, 0.4394, 0.8059], ["O", 0.2553, 0.1564, 0.5915], ["O", 0.7017, 0.483, 0.5368], ["Ta", 0.0925, 0.3395, 0.7476], ["Ta", 0.8674, 0.9812, 0.3853], ["Ta", 0.6841, 0.7853, 0.7179], ["O", 0.2104, 0.5282, 0.8852], ["O", 0.4579, 0.4242, 0.8], ["Ta", 0.1761, 0.3017, 0.1659], ["O", 0.4769, 0.6334, 0.4118], ["O", 0.4053, 0.9029, 0.7116], ["Ta", 0.3117, 0.0927, 0.9643], ["O", 0.4867, 0.364, 0.0859], ["Ta", 0.3861, 0.4955, 0.4311], ["O", 0.5906, 0.2909, 0.6338], ["Ta", 0.3792, 0.5416, 0.8894], ["O", 0.116, 0.4341, 0.616], ["O", 0.6475, 0.0157, 0.9723], ["Ta", 0.6199, 0.1734, 0.4935], ["O", 0.2283, 0.7125, 0.6479], ["O", 0.0299, 0.1926, 0.6955], ["O", 0.3082, 0.2025, 0.2522], ["O", 0.5084, 0.9325, 0.2629], ["O", 0.0054, 0.6184, 0.7102], ["O", 0.4469, 0.1262, 0.8479], ["Y", 0.1222, 0.8684, 0.149], ["O", 0.946, 0.8904, 0.0809], ["O", 0.7643, 0.5628, 0.057], ["O", 0.8471, 0.352, 0.0258], ["Ta", 0.2508, 0.2193, 0.4165], ["Y", 0.4346, 0.7039, 0.6119], ["Ta", 0.8605, 0.2279, 0.1476], ["O", 0.7755, 0.6638, 0.8677], ["O", 0.0267, 0.669, 0.466], ["O", 0.2476, 0.5612, 0.4726], ["O", 0.3646, 0.47, 0.265], ["O", 0.7139, 0.0434, 0.4742]]}, "structure_after_r2scan": {"lattice_angstrom": [[11.287, 0.406, -0.111], [0.406, 11.24, 0.149], [-0.111, 0.149, 11.276]], "sites_fractional": [["O", 0.532, 0.1706, 0.3446], ["Ta", 0.4635, 0.5259, 0.1484], ["Ta", 0.7232, 0.449, 0.36], ["Ta", 0.125, 0.6128, 0.581], ["O", 0.7907, 0.8573, 0.3687], ["O", 0.7606, 0.6106, 0.3346], ["O", 0.6128, 0.7755, 0.5626], ["Ta", 0.9419, 0.7342, 0.8048], ["Ta", 0.8041, 0.9325, 0.032], ["O", 0.0146, 0.9012, 0.3394], ["O", 0.53, 0.5564, 0.9797], ["O", 0.1991, 0.9681, 0.6211], ["Ta", 0.5109, 0.2205, 0.1822], ["Y", 0.241, 0.8502, 0.8085], ["O", 0.1759, 0.7728, 0.9876], ["O", 0.5578, 0.6595, 0.1661], ["O", 0.0891, 0.6798, 0.1815], ["O", 0.5923, 0.6151, 0.7147], ["Ta", 0.5313, 0.9629, 0.8641], ["O", 0.3759, 0.3273, 0.4663], ["Y", 0.6099, 0.7733, 0.3591], ["Ta", 0.8464, 0.4741, 0.9208], ["O", 0.8286, 0.3722, 0.2581], ["O", 0.4041, 0.8585, 0.4771], ["O", 0.1164, 0.4552, 0.0991], ["O", 0.3134, 0.0572, 0.3894], ["O", 0.2347, 0.244, 0.0268], ["O", 0.4493, 0.0997, 0.1007], ["O", 0.1852, 0.0431, 0.8574], ["Ta", 0.6543, 0.6765, 0.0148], ["O", 0.8562, 0.0891, 0.0532], ["O", 0.3712, 0.6699, 0.7989], ["Y", 0.4119, 0.2621, 0.6835], ["O", 0.0512, 0.8382, 0.7817], ["O", 0.0965, 0.1698, 0.4447], ["O", 0.5843, 0.7813, 0.8849], ["O", 0.8338, 0.7721, 0.6714], ["Ta", 0.3621, 0.9866, 0.566], ["O", 0.4733, 0.4822, 0.5832], ["O", 0.2426, 0.0244, 0.1021], ["O", 0.7126, 0.2883, 0.4316], ["O", 0.6718, 0.2153, 0.1525], ["Ta", 0.1372, 0.6185, 0.0398], ["O", 0.3213, 0.5783, 0.0465], ["O", 0.0228, 0.2262, 0.1611], ["O", 0.4864, 0.0965, 0.5757], ["Ta", 0.091, 0.1082, 0.5987], ["O", 0.3843, 0.9309, 0.9412], ["O", 0.8603, 0.1127, 0.2948], ["Ta", 0.6273, 0.4514, 0.6696], ["O", 0.8522, 0.8706, 0.8933], ["O", 0.2809, 0.8526, 0.2537], ["Y", 0.9233, 0.7215, 0.2992], ["O", 0.7111, 0.8024, 0.0988], ["O", 0.9933, 0.4061, 0.865], ["O", 0.2613, 0.262, 0.8118], ["O", 0.6392, 0.9356, 0.737], ["O", 0.9885, 0.6242, 0.9478], ["O", 0.5677, 0.4429, 0.2902], ["Ta", 0.3613, 0.9849, 0.2373], ["O", 0.9577, 0.0264, 0.5565], ["O", 0.1571, 0.3519, 0.3307], ["O", 0.7425, 0.4264, 0.8021], ["O", 0.2674, 0.1683, 0.5833], ["O", 0.7187, 0.4793, 0.5388], ["Ta", 0.131, 0.3677, 0.7758], ["Ta", 0.8843, 0.9872, 0.4047], ["Ta", 0.6763, 0.7682, 0.7162], ["O", 0.2174, 0.4948, 0.8696], ["O", 0.4688, 0.413, 0.7976], ["Ta", 0.1594, 0.3062, 0.1622], ["O", 0.4893, 0.6331, 0.4132], ["O", 0.4117, 0.8966, 0.7078], ["Ta", 0.2989, 0.1034, 0.9464], ["O", 0.4674, 0.3645, 0.0938], ["Ta", 0.3994, 0.4989, 0.421], ["O", 0.6051, 0.2787, 0.6355], ["Ta", 0.3832, 0.5309, 0.8812], ["O", 0.168, 0.44, 0.6312], ["O", 0.6416, 0.9993, 0.9776], ["Ta", 0.6222, 0.1712, 0.493], ["O", 0.2177, 0.7284, 0.637], ["O", 0.0525, 0.2368, 0.6987], ["O", 0.316, 0.2261, 0.2433], ["O", 0.5126, 0.9175, 0.2565], ["O", 0.0159, 0.609, 0.71], ["O", 0.4445, 0.1195, 0.839], ["Y", 0.1174, 0.8831, 0.1503], ["O", 0.9236, 0.8587, 0.1327], ["O", 0.7739, 0.556, 0.0579], ["O", 0.8366, 0.338, 0.0196], ["Ta", 0.2548, 0.2297, 0.4088], ["Y", 0.4251, 0.6993, 0.5993], ["Ta", 0.846, 0.226, 0.1535], ["O", 0.7737, 0.6514, 0.8591], ["O", 0.0232, 0.655, 0.4572], ["O", 0.2684, 0.5769, 0.4791], ["O", 0.3424, 0.5064, 0.2585], ["O", 0.73, 0.0457, 0.4955]]}, "run_times": ["r²SCAN and HSE06 on the channel's crystal in our DFT code (4 atoms): 11 s on 16 vCPUs (Intel Xeon).", "melt, quench and vibrations of the glass with PET-MAD, 6 runs (99 atoms): 1,159 to 2,492 s each on 4 vCPUs (AMD EPYC, Intel Xeon).", "r²SCAN relaxation of the glass in our DFT code, 6 runs (99 atoms): 208 to 518 s each on 16 vCPUs (AMD EPYC, Intel Xeon).", "levels of the glass in our DFT code, once with HSE06 and twice with dielectric-dependent PBE0, 6 runs (99 atoms): 199 to 825 s each on 16 vCPUs (AMD EPYC, Intel Xeon).", "melt and quench of the insulator on the channel with PET-MAD, 10 runs (276 atoms): 1,174 to 1,927 s each on 16 vCPUs (AMD EPYC).", "r²SCAN relaxation of the stack in our DFT code, 10 runs (366 atoms): 521 to 1,142 s each on 16 vCPUs (Intel Xeon)."]}